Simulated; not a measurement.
{"formula": "Mg2Zn17", "space_group": "R-3m", "property": "Bader charges", "method": {"name": "r²SCAN, with Bader's analysis of the density", "program": "our DFT code", "known_error": "In our tests on over 100 crystals, our DFT code's and VASP's mean charges of an element differed by 0.01 e in the median, and by about 0.3 e at most, in perchlorates, where our DFT code's match a calculation with all the electrons."}, "notes": ["Sites are numbered by element in the order of the structure's list, and are given only where an element's atoms differ by 0.05 e or more.", "A Bader charge is not an oxidation state: in a salt it's usually smaller, and in an alloy it also counts how the atoms share the space.", "Our own script averages the atoms' charges, and gives any maximum of the density on a bond between two like atoms of a non-metal or metalloid to those atoms.", "Electrons between the atoms, as in an electride, count as an atom's unless the density has a maximum there."], "values": {"mean_charges_e": {"Mg": 1.61, "Zn": -0.19}, "charges_of_unlike_sites_e": {"Zn1": -0.1, "Zn2": -0.15, "Zn3": -0.19, "Zn4": -0.24}, "mean_basin_volumes_Å3": {"Mg": 7.2, "Zn": 16.2}}, "structure": {"cell": {"a": 8.815, "c": 12.9}, "sites": [["Mg", "6c", 0, 0, 0.344], ["Zn", "6c", 0, 0, 0.1025], ["Zn", "9d", 0.5, 0, 0.5], ["Zn", "18f", 0.3053, 0, 0], ["Zn", "18h", 0.163, 0.837, 0.4868]], "relaxed_in": "r²SCAN", "starting_structure": "a calculated one from the Alexandria database"}, "ground_state": {"method": "r²SCAN", "program": "our DFT code", "energy_above_hull_meV_per_atom": 39, "magnetic_order": "none"}, "run_times": {"this_property": ["Our DFT code, r²SCAN single point with Bader charges (19 atoms, 400 k-points): 27 s on 16 vCPUs (Intel Xeon)."]}}